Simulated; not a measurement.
{"formula": "Bi2Mg4O9", "space_group": "P-3c1", "property": "point defect", "of": {"defect": "N on O's site", "site": ["O", "6f", 0.2966, 0, 0.25]}, "method": {"name": "HSE06 supercell at one k-point, with the atoms held where r²SCAN left them after a search in PBEsol, and corrected for its size", "program": "VASP 6.6.1, with our DFT code for the band gap and the permittivities, and pydefect 0.10.1 for the correction", "known_error": "Only two deep acceptors' levels were checked, which were 0.06 and 0.13 eV deeper than measured."}, "notes": ["In such a compound of Bi, HSE06's gap may be too wide as well as too narrow, and the levels' depths err with it.", "The remaining notes are on the crystal's structure and ground state.", "The gap in r²SCAN is typically 20 to 30% too narrow, by our tests."], "caution": "Some of these results are doubtful; see the notes after them.", "structure": {"cell": {"a": 5.287, "c": 14.23}, "sites": [["Bi", "4c", 0, 0, 0.1406], ["Mg", "4d", "1/3", "2/3", 0.0166], ["Mg", "4d", "1/3", "2/3", 0.3124], ["O", "6f", 0.2966, 0, 0.25], ["O", "12g", 0.0298, 0.3704, 0.9163]], "relaxed_in": "r²SCAN", "starting_structure": "a calculated one from the Alexandria database"}, "values": {"host_band_gap_eV": 2.85, "stable_charges": null, "transition_levels": [{"charges": "+3/+2", "above_valence_band_eV": 1.39, "below_conduction_band_eV": 1.46}, {"charges": "+2/0", "above_valence_band_eV": null, "below_conduction_band_eV": null}, {"charges": "0/-1", "above_valence_band_eV": 2.11, "below_conduction_band_eV": 0.74}]}, "ground_state": {"method": "r²SCAN", "program": "our DFT code", "energy_above_hull_meV_per_atom": 0, "magnetic_order": "none"}, "notes_on_the_results": {"notes": ["Charges from +3 to −1 were calculated, in a supercell of 120 atoms whose images lie 10.6 Å apart. There, at one mean-value k-point, away from Γ, VASP relaxed 24 defect structures with PBEsol, and then, with r²SCAN, the best at each charge that the defect held. A relaxation stops, often at its first step in the second functional, once it is predicted to gain under 4 meV more in the first or 8 meV in the second, and that gain is counted. One that runs out of steps may have up to 50 meV left. The size correction (after Kumagai and Oba) uses a static permittivity of 9.8 to 13.7 by axis. Of two sites it is on the one that is lowest at a charge of −1, by 0.34 eV in PBEsol. Its other charges were started only there, and on another site its levels may differ.", "VASP then ran HSE06 on five of the defect's structures and on the perfect cell, with the atoms held. Those are the states that were stable in r²SCAN or might become so, and the hybrid hasn't tested any other charge. The valence-band top is the perfect cell's highest level, moved by r²SCAN's step from its k-point to the true top, and the gap of 2.8 eV is HSE06's by our DFT code. These values leave out spin–orbit coupling, which widens the ground state's gap by 0.04 eV.", "The study in r²SCAN has these doubts. The closed shell at a charge of +1 came out unstable beside a stable open one, from whose structure it wasn't started. So a lower form or spin of it may have been missed, and its energy and levels aren't settled. That charge may be the lowest in mid-gap, so the energy there isn't settled. The hybrid ran only on its structures, so a level beside a charge of +1 isn't settled here either.", "As the Fermi level rises through the gap, the defect's charge seems to go from +3 to +2, then 0, then −1. (+3/+2) lies 1.39 eV above the valence-band top and 1.46 eV below the conduction-band bottom. (+2/0) isn't settled, and came out 1.79 eV above the valence-band top and 1.06 eV below the conduction-band bottom. It takes more than one electron at once (negative U), and there the charge +1 lies 0.14 eV higher. (0/−1) lies 2.11 eV above the valence-band top and 0.74 eV below the conduction-band bottom.", "Counting from the valence-band top, the study from r²SCAN's energies, in the same gap, has (+3/+2) at 1.38 eV; (+2/0) at 1.68 eV; (0/−1) at 2.24 eV. Not all of that study's levels are settled.", "At a charge of −1, it has 2 Mg at 2.08 Å and 2 Bi at 2.15 Å, where O had 2 Mg at 2.07 Å and 2 Bi at 2.21 Å. At a charge of 0, with one unpaired electron and 82% of the atoms' spin on one N, it has 2 Mg at 2.17 Å and 2 Bi at 2.24 Å, where O had 2 Mg at 2.07 Å and 2 Bi at 2.21 Å. At a charge of +2, with one unpaired electron and 74% of the atoms' spin on one N and three O, it has 2 O at 1.29 to 1.36 Å, where O had 2 Mg at 2.07 Å and 2 Bi at 2.21 Å (of which 2 Bi are now 2.90 to 3.81 Å away and 2 Mg are now 2.41 to 2.46 Å away), and lies 1.6 Å off the site, and one O atom has moved 1.0 Å towards the defect's site. At a charge of +3, with two unpaired electrons and 73% of the atoms' spin on one N and three O, it has 2 O at 1.34 to 1.38 Å, where O had 2 Mg at 2.07 Å and 2 Bi at 2.21 Å (of which 2 Bi are now 2.76 to 3.77 Å away and 2 Mg are now 2.39 to 2.53 Å away), and lies 1.5 Å off the site, and one O atom has moved 0.9 Å towards the defect's site.", "At a charge of +1, HSE06 leaves a force of 1.8 eV/Å, net of any in the perfect cell, on an atom of a localised state that misses being stable by 0.14 eV, so that state might gain up to some tenths of an eV by relaxing.", "No charge more positive than +3 was calculated, though it may reach one, so a level may be missing. Each charge's spin was chosen at a k-point that splits degenerate levels, and in PBEsol unless another came close there, so a higher one may be the true one. Only the nearest neighbours are listed, so longer bonds may be left out."]}, "run_times": {"this_property": ["Our DFT code, HSE06 single point with band energies (30 atoms, 36 k-points, bands at 1 k-point): 78 s on 16 vCPUs (AMD EPYC).", "Our DFT code, r²SCAN single point with band energies (30 atoms, 72 k-points, bands at 4 k-points): 20 s on 4 vCPUs (AMD EPYC).", "Our DFT code, r²SCAN DFPT Γ-point phonons, permittivity and Born charges with their ground state (30 atoms, 50 k-points, further k-points of its own for the field's response): 2.0 min on 16 vCPUs (AMD EPYC).", "pydefect, finite-size charge corrections, 29 runs: 2 to 5 s each on 4 vCPUs, summing to 79 s.", "Its runs, timed or not, include those on the perfect crystal, and the semilocal search for the defect's structures."]}}